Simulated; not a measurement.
{"formula": "CsRbSiTe2S", "space_group": "C2/m", "property": "Bader charges", "method": {"name": "r²SCAN+rVV10, with Bader's analysis of the density", "program": "our DFT code", "known_error": "In our tests on over 100 crystals, our DFT code's and VASP's mean charges of an element differed by 0.01 e in the median, and by about 0.3 e at most, in perchlorates, where our DFT code's match a calculation with all the electrons."}, "notes": ["Sites are numbered by element in the order of the structure's list, and are given only where an element's atoms differ by 0.05 e or more.", "A Bader charge is not an oxidation state: in a salt it's usually smaller, and in an alloy it also counts how the atoms share the space.", "Our own script averages the atoms' charges, and gives any maximum of the density on a bond between two like atoms of a non-metal or metalloid to those atoms.", "The values leave out spin–orbit coupling.", "The remaining notes are on the crystal's structure and ground state.", "The gap in r²SCAN+rVV10 is typically 20 to 30% too narrow, by our tests.", "With spin–orbit coupling a gap in r²SCAN+rVV10 is usually too narrow, so it needn't be nearer the real one than the gap without."], "structure": {"cell": {"a": 14.747, "b": 7.481, "c": 10.473, "beta": 125.71}, "sites": [["Cs", "4i", 0.0811, 0, 0.3401], ["Rb", "4i", 0.2916, 0, 0.1807], ["Si", "4i", 0.3977, 0, 0.835], ["Te", "4i", 0.2102, 0, 0.7771], ["Te", "4i", 0.4042, 0, 0.6058], ["S", "4g", 0, 0.2831, 0]], "relaxed_in": "r²SCAN+rVV10", "starting_structure": "a calculated one from the Open Quantum Materials Database"}, "values": {"mean_charges_e": {"Cs": 0.78, "Rb": 0.81, "Si": 1.7, "Te": -0.94, "S": -1.42}, "charges_of_unlike_sites_e": {"Te1": -0.96, "Te2": -0.91}, "mean_basin_volumes_Å3": {"Cs": 39.9, "Rb": 32.4, "Si": 11.7, "Te": 56.5, "S": 37.4}}, "ground_state": {"method": "r²SCAN+rVV10", "program": "our DFT code", "energy_above_hull_meV_per_atom": 11, "magnetic_order": "none"}, "run_times": {"this_property": ["Our DFT code, r²SCAN+rVV10 single point with Bader charges (12 atoms, 96 k-points): 18 s on 16 vCPUs (Intel Xeon)."]}}